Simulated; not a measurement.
{"formula": "CaAs2S4", "space_group": "P1", "property": "Bader charges", "method": {"name": "r²SCAN+rVV10, with Bader's analysis of the density", "program": "our DFT code", "known_error": "In our tests on over 100 crystals, our DFT code's and VASP's mean charges of an element differed by 0.01 e in the median, and by about 0.3 e at most, in perchlorates, where our DFT code's match a calculation with all the electrons."}, "notes": ["Sites are numbered by element in the order of the structure's list, and are given only where an element's atoms differ by 0.05 e or more.", "A Bader charge is not an oxidation state: in a salt it's usually smaller, and in an alloy it also counts how the atoms share the space.", "Our own script averages the atoms' charges, and gives any maximum of the density on a bond between two like atoms of a non-metal or metalloid to those atoms.", "The remaining notes are on the crystal's structure and ground state.", "The gap in r²SCAN+rVV10 is typically 20 to 30% too narrow, by our tests."], "structure": {"cell": {"a": 5.497, "b": 5.642, "c": 5.742, "alpha": 103.72, "beta": 107.04, "gamma": 91.25}, "sites": [["Ca", "1a", 0, 0, 0], ["As", "1a", 0.2275, 0.7159, 0.5678], ["As", "1a", 0.5769, 0.5596, 0.1315], ["S", "1a", 0.1615, 0.0894, 0.5517], ["S", "1a", 0.5259, 0.9359, 0.0791], ["S", "1a", 0.638, 0.6235, 0.5507], ["S", "1a", 0.9973, 0.5243, 0.1238]], "relaxed_in": "r²SCAN+rVV10", "starting_structure": "a calculated one from the Alexandria database"}, "values": {"mean_charges_e": {"Ca": 1.55, "As": 0.84, "S": -0.81}, "charges_of_unlike_sites_e": {"As1": 0.81, "As2": 0.87, "S1": -0.87, "S2": -0.87, "S3": -0.67, "S4": -0.82}, "mean_basin_volumes_Å3": {"Ca": 13.9, "As": 18.7, "S": 28.3}}, "ground_state": {"method": "r²SCAN+rVV10", "program": "our DFT code", "energy_above_hull_meV_per_atom": 77, "magnetic_order": "none"}, "run_times": {"this_property": ["Our DFT code, r²SCAN+rVV10 single point with Bader charges (7 atoms, 245 k-points): 12 s on 16 vCPUs (AMD EPYC)."]}}